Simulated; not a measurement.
{"formula": "CaMg5Sn6", "space_group": "C2/m", "property": "orbital make-up of the electronic states", "method": {"name": "r²SCAN, with Löwdin's projections of the states", "program": "our DFT code", "known_error": "In our tests on 61 crystals, our DFT code and VASP agreed within 0.05 eV on a centre and 1 point on a share nine times in ten, but another choice of orbitals often changes a share by 10 to 60% of itself, and typically moves a centre by 0.1 eV, or by 0.3 for an early metal's d and 0.7 for a metal's p."}, "notes": ["Our DFT code projects the states on free atoms' orbitals, made orthogonal by Löwdin's method, and our own script averages over energy, so counts and shares are approximate.", "A shell's centre is the mean energy of the middle 80% of its filled states, over all its element's atoms, and its marks are the means around their 10% and 90% points. Its count includes its share of the bonds, so a formally empty shell has one too.", "Energies are from the Fermi level, and states are counted down to −17 eV. A shell may have gaps between its marks, so its centre is a mean and needn't be a level. Weight in a distant band can pull a mark far out, and the centre too.", "Densities of states are of both spins, and are converged to about 5%, except beside narrow peaks and in dips. Those at the Fermi level are averaged over about 0.1 eV, so beside a steep edge they take in its tail.", "The rest of the states lies in shells that aren't named, such as most elements' outer s, or in no orbital, as between the atoms. Most metals' empty p shells aren't projected on, so their neighbours' counts and shares take in part of that weight.", "The empty d shell of Ca is projected on for the shares, and not for the counts.", "The d shell of Ca is wide enough to take in part of the neighbours' states, so its weight at the Fermi level can be too high.", "These states are calculated without spin–orbit coupling, which would split Sn 5p.", "The remaining notes are on the crystal's structure and ground state.", "r²SCAN puts grey tin, the reference for Sn, about 0.1 eV per atom too far below white tin, the metal (against the real difference in Mehl et al., arXiv:2010.07168). So a metal's formation energy can be about 0.1 eV too high for each Sn atom, as our fit to measured intermetallics also finds, with a wide scatter. That changes its energy above the hull only where elemental Sn is a competing phase."], "values": {"filled_shells": {"Sn 5s": {"electrons_per_atom": 1.8, "centre_eV": -7.2, "lower_mark_eV": -9.6, "upper_mark_eV": -2.7}, "Sn 5p": {"electrons_per_atom": 3.4, "centre_eV": -2.6, "lower_mark_eV": -6.1, "upper_mark_eV": -0.8}}, "states_at_the_fermi_level_per_eV_per_atom": 0.26, "mean_states_per_eV_per_atom_in_ranges_from_the_fermi_level": {"−1.5 to 0 eV": 0.39, "−0.3 to 0 eV": 0.22, "0 to 0.3 eV": 0.35, "0 to 1.5 eV": 0.41}, "shares_at_the_fermi_level_percent": {"Sn 5p": 64, "Sn 5s": 10, "Ca 3d": 8, "the rest": 18}, "states_at_the_fermi_level_per_eV_per_atom_of_its_element": {"Ca 3d": 0.24, "Sn 5s": 0.052, "Sn 5p": 0.33}}, "structure": {"cell": {"a": 9.311, "b": 10.719, "c": 6.183, "beta": 102.81}, "sites": [["Ca", "2a", 0, 0, 0], ["Mg", "2d", 0, 0.5, 0.5], ["Mg", "4g", 0, 0.3383, 0], ["Mg", "4h", 0, 0.1662, 0.5], ["Sn", "4i", 0.2541, 0, 0.7237], ["Sn", "8j", 0.2453, 0.3214, 0.7308]], "relaxed_in": "r²SCAN", "starting_structure": "a calculated one from the Alexandria database"}, "ground_state": {"method": "r²SCAN", "program": "our DFT code", "energy_above_hull_meV_per_atom": 123, "magnetic_order": "none"}, "notes_on_the_results": {"notes": ["Within 1.5 eV of the Fermi level the density of states, per eV and atom and averaged over about 0.1 eV, is highest (0.61) at the upper end of that range. Within 1.5 eV of the Fermi level it is lowest (0.21) at −0.20 eV.", "The remaining notes are on the crystal's structure and ground state.", "Another structure of this formula, one from Alexandria in space group Immm, lies 6 meV per atom below the crystal."]}, "run_times": {"this_property": ["Our DFT code, r²SCAN single point with density of states, 2 runs (12 atoms, 150 k-points, 1,100-point k-mesh for the density of states): 66 to 90 s each on 16 vCPUs (Intel Xeon).", "Of these, the runs added for the analysis of the shells (methods run: r²SCAN) used 24 vCPU-minutes.", "Of these, the runs added for the analysis of the Fermi level (methods run: r²SCAN) used 18 vCPU-minutes.", "A calculation may also rest on runs that weren't added for it."]}}